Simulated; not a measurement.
{"formula": "ZrSnGe", "space_group": "Cmcm", "property": "orbital make-up of the electronic states", "method": {"name": "r²SCAN, with Löwdin's projections of the states", "program": "our DFT code", "known_error": "In our tests on 61 crystals, our DFT code and VASP agreed within 0.05 eV on a centre and 1 point on a share nine times in ten, but another choice of orbitals often changes a share by 10 to 60% of itself, and typically moves a centre by 0.1 eV, or by 0.3 for an early metal's d and 0.7 for a metal's p."}, "notes": ["Our DFT code projects the states on free atoms' orbitals, made orthogonal by Löwdin's method, and our own script averages over energy, so counts and shares are approximate.", "A shell's centre is the mean energy of the middle 80% of its filled states, over all its element's atoms, and its marks are the means around their 10% and 90% points. Its count includes its share of the bonds, so a formally empty shell has one too.", "Energies are from the Fermi level, and states are counted down to −17 eV. A shell may have gaps between its marks, so its centre is a mean and needn't be a level. Weight in a distant band can pull a mark far out, and the centre too.", "Densities of states are of both spins, and are converged to about 5%, except beside narrow peaks and in dips. Those at the Fermi level are averaged over about 0.1 eV, so beside a steep edge they take in its tail.", "The rest of the states lies in shells that aren't named, such as most elements' outer s, or in no orbital, as between the atoms. Most metals' empty p shells aren't projected on, so their neighbours' counts and shares take in part of that weight.", "These states are calculated without spin–orbit coupling, which would split Sn 5p.", "The remaining notes are on the crystal's structure and ground state.", "r²SCAN puts grey tin, the reference for Sn, about 0.1 eV per atom too far below white tin, the metal (against the real difference in Mehl et al., arXiv:2010.07168). So a metal's formation energy can be about 0.1 eV too high for each Sn atom, as our fit to measured intermetallics also finds, with a wide scatter. That changes its energy above the hull only where elemental Sn is a competing phase."], "structure": {"cell": {"a": 4.026, "b": 15.438, "c": 3.979}, "sites": [["Zr", "4c", 0, 0.0969, 0.25], ["Sn", "4c", 0, 0.7497, 0.25], ["Ge", "4c", 0, 0.4429, 0.25]], "relaxed_in": "r²SCAN", "starting_structure": "a calculated one from the Alexandria database"}, "values": {"filled_shells": {"Zr 4d": {"electrons_per_atom": 3.2, "centre_eV": -2.61, "lower_mark_eV": -7.0, "upper_mark_eV": -0.7}, "Sn 5s": {"electrons_per_atom": 1.3, "centre_eV": -8.24, "lower_mark_eV": -11.4, "upper_mark_eV": -3.6}, "Sn 5p": {"electrons_per_atom": 2.7, "centre_eV": -4.03, "lower_mark_eV": -9.2, "upper_mark_eV": -1.4}, "Ge 4s": {"electrons_per_atom": 1.4, "centre_eV": -9.12, "lower_mark_eV": -11.5, "upper_mark_eV": -4.4}, "Ge 4p": {"electrons_per_atom": 2.8, "centre_eV": -3.71, "lower_mark_eV": -7.7, "upper_mark_eV": -1.7}}, "states_at_the_fermi_level_per_eV_per_atom": 0.25, "mean_states_per_eV_per_atom_in_ranges_from_the_fermi_level": {"−1.5 to 0 eV": 0.3, "−0.3 to 0 eV": 0.19, "0 to 0.3 eV": 0.33, "0 to 1.5 eV": 0.58}, "shares_at_the_fermi_level_percent": {"Zr 4d": 55, "Ge 4p": 18, "Sn 5p": 10, "Sn 5s": 6, "Ge 4s": 5, "the rest": 5}, "states_at_the_fermi_level_per_eV_per_atom_of_its_element": {"Zr 4d": 0.42, "Sn 5s": 0.046, "Sn 5p": 0.079, "Ge 4s": 0.037, "Ge 4p": 0.14}}, "ground_state": {"method": "r²SCAN", "program": "our DFT code", "energy_above_hull_meV_per_atom": 99, "magnetic_order": "none"}, "notes_on_the_results": {"notes": ["Within 1.5 eV of the Fermi level the density of states, per eV and atom and averaged over about 0.1 eV, is highest (0.83) at the upper end of that range. Within 1.5 eV of the Fermi level it is lowest (0.18) at −0.20 eV."]}, "run_times": {"this_property": ["Our DFT code, r²SCAN single point with density of states (6 atoms, 9×9×9 k-mesh, 17×17×17 k-mesh for the density of states): 14 s on 16 vCPUs (AMD EPYC)."]}}